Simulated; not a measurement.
{"formula": "LaTaVGe2", "space_group": "I-4m2", "property": "magnetocrystalline anisotropy and orbital moments", "method": {"name": "r²SCAN with spin–orbit coupling, in the projected form, by second variation, summed by tetrahedra", "program": "dft", "known_error": "On 20 ferromagnetic metals in our tests, given their measured structures and orders, it had the measured easy direction for 16 and the anisotropy constant within a factor of two for 10, but another order can reverse its sign. r²SCAN has no unique form for spins that can tilt. On 60 random magnets with small cells, in the DFT code but with smearing, older PAW data and coarser k-meshes, the spin–orbit part in its multicollinear form, which we trust less, differed from the projected form's by a median of 21%, and had the other sign for 6. In the projected form, second variation came within 10% of self-consistent runs for 56 of the 58 of those that had both."}, "notes": ["In the calculated order, spins are opposed in all of the V–V pairs at 4.08 Å and in none at 5.77 Å. The real crystal's pattern can be another.", "With so heavy an element, second variation can be a third off a self-consistent result.", "The anisotropy is for 0 K, and includes the dipolar energy. We haven't tested the orbital moments against measurements."], "caution": "The crystal's structure or ground state is in some doubt; see the notes after the results.", "values": {"anisotropy_constant_MJ_per_m3": 0.59, "anisotropy_energy_meV_per_magnetic_atom": 0.37, "easy_axis": "[110]", "hard_axis": "c", "direction_is_clear_of_the_k_point_error": true, "orbital_moments_μB": {"spins along [110]": {"Ta": -0.034, "V": -0.062}, "spins along [1 −1 0]": {"Ta": 0.019, "V": -0.064}}}, "structure": {"cell": {"a": 4.081, "c": 12.009}, "sites": [["La", "2a", 0, 0, 0], ["Ta", "2c", 0, 0.5, 0.25], ["V", "2d", 0, 0.5, 0.75], ["Ge", "4e", 0, 0, 0.3872]], "relaxed_in": "r²SCAN", "starting_structure": "a calculated one from the Alexandria database"}, "ground_state": {"method": "r²SCAN", "program": "dft", "energy_above_hull_meV_per_atom": 90, "magnetic_order": "antiferromagnetic"}, "notes_on_the_results": {"notes": ["Spin–orbit coupling is added to the collinear state by second variation. In r²SCAN the spin moments within atomic spheres are Ta ±0.03, V ±1.14 μB.", "The easiest direction is [110]. Spins along [1 −1 0] cost 0.371 meV per magnetic atom more, and along c, the hardest, 0.637. The barrier between the first two is K = 0.59 MJ/m³, to within about 0.11 from the k-points and how they are summed. The order has less symmetry than the crystal, and this is for the domain whose spins are reversed by the shortest step along [1 −1 1] and kept by that along [111].", "In meV per magnetic atom, the energy along [1 −1 0] less that along [110] is made of +0.229 from spin–orbit coupling in second variation with smearing, +0.141 from removing the smearing and +0.002 from the dipolar fields between the atoms (without a sample's shape). Half the change in each element's spin–orbit energy is La +0.051, Ta +0.187, V −0.017, Ge −0.008. That splits what two elements cause together equally between them, and would add up to the first part if second order were exact. The shares leave out what removing the smearing adds, so they are at best a rough guide to which element causes the anisotropy.", "Orbital moments are means over a site's atoms, projected on orthogonalised (Löwdin) atomic orbitals, in second variation, and positive where parallel to the atom's spin.", "The dipolar part is summed over the spin density of the run without spin–orbit coupling. It leaves out each atom's field on itself, taking an atom to be all the points that lie nearest to it.", "In its projected form, r²SCAN sees the spin density only along the direction that is being tested, so a tilt of the spins away from that direction has no exchange field.", "The finest k-mesh has 6,912 points. The directions' energies are summed on it by tetrahedra, which have no smearing but converge more slowly with the k-mesh. The density, the spin and orbital moments and the elements' shares have a Gaussian smearing of 0.1 eV. The PAW data and the cutoff, of 429 eV, are the defaults of the DFT code.", "The remaining notes are on the crystal's structure and ground state.", "Only some starts reach its moments, and DFT often gives such a metal moments that the real one lacks, so this one's may not be real."]}, "run_times": {"this_property": ["r²SCAN single point (10 atoms, 256 k-points, spin-polarised): 1.8 min on 8 vCPUs (Intel Xeon).", "NumPy and SciPy, dipolar sum over the spin density: 3 s on 8 vCPUs (Intel Xeon).", "r²SCAN single point with force-theorem magnetic anisotropy, continued from the converged state, 3 runs (10 atoms, 256 k-points, spin-polarised): from 1.8 min to 11 min (6,912-point k-mesh for the non-self-consistent bands) on 8 vCPUs (Intel Xeon), summing to 19 min.", "Together these used 2.7 vCPU-hours."]}}